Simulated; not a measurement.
{"formula": "FePtO4", "space_group": "I4_1md", "property": "a calculation that gave no result", "of": {"calculation": "the spins' linear response", "settings": {"transition": "Curie", "functional": "r2SCAN"}}, "method": {"name": "the spins' linear response, for the crystal as relaxed in r²SCAN+U (U = 2.5 eV on Fe)", "program": "dft"}, "notes": ["The remaining notes are on the crystal's structure and ground state.", "The magnetic orders were compared without spin–orbit coupling, which is strong on Pt, and can change which is lowest.", "r²SCAN+U can choose the wrong magnetic order, or give one to a crystal that really has none."], "caution": "The crystal's structure or ground state is in some doubt; see the notes after the results.", "structure": {"cell": {"a": 6.414, "c": 6.243}, "sites": [["Fe", "4a", 0, 0, 0], ["Pt", "4a", 0, 0, 0.483], ["O", "8b", 0, 0.1948, 0.7369], ["O", "8b", 0, 0.1955, 0.242]], "relaxed_in": "r²SCAN+U (U = 2.5 eV on Fe)", "starting_structure": "a calculated one from the Alexandria database"}, "ground_state": {"method": "r²SCAN+U", "program": "dft", "energy_above_hull_meV_per_atom": 30, "magnetic_order": "ferrimagnetic"}, "notes_on_the_results": {"notes": ["The calculation in r²SCAN gave no ordering temperature. The response leaves out the U with which the crystal was relaxed. The response couldn't be completed, as happens where a moment dies on the finer mesh or the state is unstable, so there are no values.", "The remaining notes are on the crystal's structure and ground state.", "The crystal comes out as a metal with its U, which suits insulators: a U favours moments, and an order of charges or orbitals that would open a gap can be missed."]}, "run_times": {"this_calculation": ["r²SCAN single point (12 atoms, 108 k-points, spin-polarised, light settings): 85 s on 4 vCPUs (AMD EPYC).", "r²SCAN single point with exchange couplings, stopped by an error (12 atoms, 9×9×9 k-mesh, spin-polarised): 15 min on 16 vCPUs (AMD EPYC).", "Together these used 4.0 vCPU-hours."]}}